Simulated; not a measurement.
{"formula": "Ti2Ni2IrCuAl2", "space_group": "P-4m2", "property": "magnetic ground state among collinear orders", "method": {"name": "r²SCAN", "program": "dft", "known_error": "On metals of V to Ni other than oxides and halides in our tests, it told rightly whether a magnet has a net moment or is an antiferromagnet in 82 of 96, made strong magnets' net moments 14% too large on average, and gave moments to 13 of 22 that have no magnetic order. Its competing phases and elements may have used any of our builds. Put on one zero, their energies agreed within 0.13 meV per atom in nine of ten, but about one magnetic run in fifty ended in another state."}, "notes": ["The moments are spins alone, and a site's is that within a sphere whose radius is about 0.4 of its atom's shortest bond.", "A label such as Ni1 counts that element's sites, in the structure's order.", "The values with spin–orbit coupling rest on a further run, with no atom moved and the spins started along c. All the others leave it out.", "Plain r²SCAN's moments in the antiferromagnetic metals that we tested were about right where the measured ones are large, but 1 to 2 μB too high where those are about 2 μB or less. Plain r²SCAN also gives moments, small or large, to many metals that have no magnetic order."], "caution": "Some of these results are doubtful; see the notes after them.", "structure": {"cell": {"a": 4.195, "c": 6.016}, "sites": [["Ti", "2g", 0, 0.5, 0.2532], ["Ni", "1a", 0, 0, 0], ["Ni", "1c", 0.5, 0.5, 0.5], ["Ir", "1b", 0.5, 0.5, 0], ["Cu", "1d", 0, 0, 0.5], ["Al", "2g", 0, 0.5, 0.7436]], "relaxed_in": "r²SCAN", "starting_structure": "a calculated one from the Open Quantum Materials Database"}, "values": {"magnetic_order": "antiferromagnetic", "kind_of_order_is_decided_in_this_method": false, "net_moment_μB_per_formula_unit": 0.0, "site_moments_μB": {"Ni1": [0.34, -0.34]}, "with_spin_orbit": {"sizes_of_spin_moments_μB": {"Ni": {"from": 0.0, "to": 0.31}}}, "without_it_on_the_same_k_points": {"sizes_of_spin_moments_μB": {"Ni": {"from": 0.0, "to": 0.32}}}, "list_of_orders": [{"order": "the ground state's order (spins opposed in 3/4 of the Ni1–Ni1 pairs at 4.18 Å and none at 6.06 Å)", "energy_meV_per_magnetic_atom": -3.4}, {"order": "spins opposed in none of the Ni1–Ni1 pairs at 4.18 Å and half at 6.06 Å (0.5 μB on Ni)", "energy_meV_per_magnetic_atom": -1.2}, {"order": "spins opposed in all of the Ni1–Ni1 pairs at 4.18 Å and all at 6.06 Å", "energy_meV_per_magnetic_atom": -0.7}, {"order": "spins opposed in none of the Ni1–Ni1 pairs at 4.18 Å and all at 6.06 Å (0.5 μB on Ni)", "energy_meV_per_magnetic_atom": -0.6}, {"order": "parallel spins", "energy_meV_per_magnetic_atom": 0}]}, "ground_state": {"method": "r²SCAN", "program": "dft", "energy_above_hull_meV_per_atom": 27}, "notes_on_the_results": {"notes": ["By their coarse meshes of k-points, the list's energies can be several meV off.", "The magnetic order is undecided, since the lowest states are too close to rank with confidence. One of them has a net moment of 0.7 μB per formula unit, and the values are for another. Spins are opposed in 3/4 of the Ni1–Ni1 pairs at 4.19 Å and in half at 5.93 Å. The spins form (210) layers 1.9 Å apart, two up and two down. DFT often gives a metal weak moments that the real one lacks, so this one's may not be real.", "This is the lowest state found from nine collinear starts. The list's distances and energies, per magnetic atom, are from rougher runs with fewer k-points, on the structure relaxed from parallel spins. With the two compared states relaxed and with the full k-points, this state lies 3.3 meV per magnetic atom below parallel spins. The list leaves out further states, from +6.7 up. The atoms that count as magnetic here are half of the Ni.", "In its magnetic order, a distortion shifts atoms by up to 0.01 Å, which is averaged out in the structure that is given."]}}